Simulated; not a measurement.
{"formula": "K3Mg2US6", "space_group": "C2/m", "property": "effective masses", "method": {"name": "r²SCAN without spin–orbit coupling or phonons, as the bare bands' conductivity masses, averaged over each edge's carriers at 300 K", "program": "The DFT code and BoltzTraP2 26.3.1"}, "notes": ["A carrier's mass is the harmonic mean over directions.", "The distance to the next band is the least at one k-point, among the states within 0.1 eV of the edge.", "A density-of-states mass is that of one band with both spins which would hold as many carriers.", "The moments are held in their order, which a real crystal may have lost at 300 K. Another order, even of nearly the same energy, can halve or double a heavy mass.", "Values are capped at 50 mₑ. A heavier mass is only rough, and the interpolation's noise can make it far too light.", "In reality an actinide's 5f bands are much changed by spin–orbit coupling and by correlation, which are left out, so the figures for any edge that is made of them are only a rough guide.", "Coordinates of k are in the reciprocal axes of the conventional cell.", "The remaining notes are on the crystal's structure and ground state.", "A partly filled 5f shell has several states in r²SCAN, and a calculation can end in one that is up to 0.1 eV per atom above the lowest, with another gap and another ranking of the magnetic orders.", "The ground state's moments on uranium are the spins alone, without the orbital moments that spin–orbit coupling brings. The real moments on uranium, and their order, may be quite different, or they may vanish.", "r²SCAN puts the filled 5f levels of uranium too high and the empty ones too low, so the real gap may be much wider than r²SCAN's.", "With spin–orbit coupling a gap in r²SCAN is usually too narrow, so it needn't be nearer the real one than the gap without.", "r²SCAN can choose the wrong magnetic order, or give one to a crystal that really has none."], "caution": "Some of these results are doubtful; see the notes after them.", "structure": {"cell": {"a": 6.729, "b": 11.659, "c": 7.631, "beta": 107.04}, "sites": [["K", "2a", 0, 0, 0], ["K", "4g", 0, 0.3305, 0], ["Mg", "4h", 0, 0.1664, 0.5], ["U", "2d", 0, 0.5, 0.5], ["S", "4i", 0.2355, 0, 0.6963], ["S", "8j", 0.2304, 0.3349, 0.6954]], "relaxed_in": "r²SCAN", "starting_structure": "a calculated one from the Alexandria database"}, "values": {"electron_mass_mₑ": 7.6, "electron_masses_by_direction_mₑ": {"at 2° from a": 6.4, "along b": 6.4, "at 2° from the normal to the ab plane": 12}, "electron_density_of_states_mass_mₑ": 8.6, "effective_density_of_conduction_states_at_300_K_per_cm3": 6.3e+20, "conduction_bottom_at": "zone-boundary point k = (0, 0, 0.5)", "distance_to_the_next_conduction_band_of_its_spin_eV": 0.0, "distance_to_the_conduction_bottom_of_the_other_spin_eV": 0.35, "hole_mass_mₑ": "over 50", "hole_masses_by_direction_mₑ": {"at 6° from c": "over 50", "along b": "over 50", "at 6° from the normal to the bc plane": "over 50"}, "hole_density_of_states_mass_mₑ": 25, "effective_density_of_valence_states_at_300_K_per_cm3": 3.1e+21, "valence_top_at": "zone-boundary point k = (0, 1, 0)", "distance_to_the_next_valence_band_of_its_spin_eV": 0.53, "distance_to_the_valence_top_of_the_other_spin_eV": 0.58}, "ground_state": {"method": "r²SCAN", "program": "dft", "energy_above_hull_meV_per_atom": 4, "magnetic_order": "ferromagnetic", "kind_of_order_is_decided_in_this_method": false}, "notes_on_the_results": {"notes": ["The valence band comes within 0.02 eV of its top at the zone-boundary point k = (0, 0, 0.5) too.", "Holes, whose edge lies at the zone-boundary point k = (0, 1, 0): 3000 mₑ at 6° from c, 3700 along b and 4900 at 6° from the normal to the bc plane, with a harmonic mean of 3700. Their band comes within 0.02 eV of that edge at the zone-boundary point k = (0, 0, 0.5), where the gap counts as direct. Their density-of-states mass, that of one band with both spins which would hold as many carriers as all their valleys do, is 24.7 mₑ. At the edge's own wavevector, the next band of its spin lies 0.70 eV lower. Among the states within 0.1 eV of the edge, that vertical distance falls to about 0.53 eV. The other spin's edge lies about 0.58 eV lower.", "HSE06 puts the valence top near k = (0.33, 1, 0), so the holes' masses may differ from these.", "The gap of these bands, 1.54 eV, is well under HSE06's, 2.82, so their edges may be other states than the real ones, or have other shapes.", "The remaining notes are on the crystal's structure and ground state.", "The magnetic order is undecided, since the lowest states are too close to rank with confidence."], "on_the_method": {"known_error": "We have no test on magnets or on bands as narrow as its electrons' and holes', whose masses depend strongly on the functional, and whose real carriers often hop as small polarons."}}, "run_times": {"this_property": ["r²SCAN single point with band energies, 6 runs (12 atoms, 180 k-points, spin-polarised): from 15 s (bands at 1 k-point) to 60 s (bands at 320 k-points) on 16 vCPUs (Intel Xeon), summing to 3.2 min.", "BoltzTraP2, band interpolation and Boltzmann transport (12 atoms, 10 bands, 515 irreducible k-points): 10 s on 4 vCPUs (AMD EPYC).", "Together these used 52 vCPU-minutes."]}}